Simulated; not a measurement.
{"formula": "Mn5O9F", "space_group": "P1", "property": "Bader charges", "method": {"name": "r²SCAN+U+rVV10 (U = 1.7 eV on Mn), with Bader's analysis of the density", "program": "our DFT code", "known_error": "In our tests on over 100 crystals, our DFT code's and VASP's mean charges of an element differed by 0.01 e in the median, and by about 0.3 e at most, in perchlorates, where our DFT code's match a calculation with all the electrons."}, "notes": ["Sites are numbered by element in the order of the structure's list, and are given only where an element's atoms differ by 0.05 e or more.", "A Bader charge is not an oxidation state: in a salt it's usually smaller, and in an alloy it also counts how the atoms share the space.", "Our own script averages the atoms' charges, and gives any maximum of the density on a bond between two like atoms of a non-metal or metalloid to those atoms.", "The remaining notes are on the crystal's structure and ground state.", "In our tests on oxides, the gap in r²SCAN with a U missed measured ones by 0.5 eV on average, and was about as often too wide as too narrow.", "r²SCAN+U+rVV10 can choose the wrong magnetic order, or give one to a crystal that really has none."], "caution": "The crystal's structure or ground state is in some doubt; see the notes after the results.", "structure": {"cell": {"a": 4.676, "b": 5.007, "c": 7.682, "alpha": 71.97, "beta": 70.06, "gamma": 79.68}, "sites": [["Mn", "1a", 0, 0, 0], ["Mn", "1a", 0.0001, 0.415, 0.2083], ["Mn", "1a", 0.978, 0.7953, 0.4211], ["Mn", "1a", 0.9912, 0.1969, 0.6113], ["Mn", "1a", 0.9964, 0.5902, 0.8116], ["O", "1a", 0.2009, 0.8408, 0.5757], ["O", "1a", 0.2033, 0.4463, 0.3755], ["O", "1a", 0.2137, 0.243, 0.767], ["O", "1a", 0.216, 0.655, 0.9678], ["O", "1a", 0.7642, 0.5153, 0.6809], ["O", "1a", 0.7825, 0.942, 0.8567], ["O", "1a", 0.7891, 0.1598, 0.4416], ["O", "1a", 0.7928, 0.3446, 0.0533], ["O", "1a", 0.7916, 0.7558, 0.2417], ["F", "1a", 0.2488, 0.0773, 0.1399]], "relaxed_in": "r²SCAN+U+rVV10 (U = 1.7 eV on Mn)", "starting_structure": "a calculated one from the Materials Project"}, "values": {"mean_charges_e": {"Mn": 1.97, "O": -1.01, "F": -0.71}, "charges_of_unlike_sites_e": {"Mn1": 2.0, "Mn2": 2.0, "Mn3": 1.84, "Mn4": 1.99, "Mn5": 1.99, "O1": -1.05, "O2": -1.02, "O3": -0.98, "O4": -1.0, "O5": -1.02, "O6": -0.97, "O7": -1.04, "O8": -1.02, "O9": -1.02}, "mean_basin_volumes_Å3": {"Mn": 7.1, "O": 12.5, "F": 11.9}}, "ground_state": {"method": "r²SCAN+U+rVV10", "program": "our DFT code", "energy_above_hull_meV_per_atom": 124, "magnetic_order": "ferromagnetic", "kind_of_order_is_decided_in_this_method": false}, "notes_on_the_results": {"notes": ["The remaining notes are on the crystal's structure and ground state.", "The magnetic order is undecided, since the lowest states are too close to rank with confidence.", "The gap depends on the order: in r²SCAN+U+rVV10 and on the same k-points, another state, with opposed spins and no net moment, has a gap that is 0.28 eV wider."]}, "run_times": {"this_property": ["Our DFT code, r²SCAN+U+rVV10 single point with Bader charges (15 atoms, 320 k-points, spin-polarised): 2.5 min on 16 vCPUs (Intel Xeon)."]}}